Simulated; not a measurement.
{"formula": "VPd5Au2", "space_group": "I4/mmm", "property": "relaxed structure and formation energy", "method": {"name": "r²SCAN", "program": "dft", "known_error": "On magnetic metals in our tests, it missed measured formation enthalpies by 0.08 eV per atom and volumes by 2% on average. Its competing phases and elements may have used any of our builds. Put on one zero, their energies agreed within 0.13 meV per atom in nine of ten, but about one magnetic run in fifty ended in another state."}, "notes": ["A learned potential took the relaxation's first steps, and DFT finished it. No distortion of lower symmetry was looked for, except any that an order of spins or orbitals brings, so the crystal may be unstable against one.", "The values with spin–orbit coupling rest on a further run, with no atom moved and the spins started along c. All the others leave it out.", "The hull is built from a list of measured and predicted phases of these elements, in the same method. Most of those were relaxed by a learned potential and then loosely by DFT, which in a few left the potential's cell as it was.", "In our tests the cohesive energies of 22 transition metals missed by 0.4 eV per atom on average, and a compound carries its elements' errors in proportion.", "The states at the Fermi level are averaged over about 0.1 eV.", "A label such as Pd1 counts that element's sites, in the structure's order.", "The formation energy is relative to bcc V, fcc Pd (ferromagnetic in r²SCAN, unlike the real metal; the moments lower that metal by about 10 meV per Pd atom) and fcc Au.", "Our list of phases has no other structure of this formula, so none was compared.", "r²SCAN can give a metal moments that are too large, or that the real one lacks, and can choose the wrong order."], "values": {"formation_energy_eV_per_atom": -0.201, "energy_above_hull_meV_per_atom": 0, "cohesive_energy_eV_per_atom": 4.2, "band_gap_eV": 0.0, "states_at_fermi_level_per_eV_per_atom": 0.54, "unenhanced_sommerfeld_coefficient_mJ_per_K2_per_mol_of_atoms": 1.27, "density_g_per_cm3": 13.19, "volume_Å3_per_atom": 15.37, "magnetic_order": "antiferromagnetic", "kind_of_order_is_decided_in_this_method": true, "net_moment_μB_per_formula_unit": 0.0, "formation_energy_with_spin_orbit_eV_per_atom": -0.204, "band_gap_with_spin_orbit_eV": 0.0, "states_at_fermi_level_with_spin_orbit_per_eV_per_atom": 0.54, "dimensions_of_bonding": 3, "is_polar": false, "nearest_neighbours_Å": {"Pd–Pd": 2.7, "V–Pd": 2.7, "Au–Au": 2.81}, "neighbours": {"V": "12 Pd (8 at 2.70 and 4 at 2.81 Å) [cuboctahedron]", "Pd1": "8 Pd at 2.70 Å and 4 V at 2.81 Å [cuboctahedron]", "Pd2": "2 V at 2.70 Å, 6 Pd (2 at 2.70 and 4 at 2.81 Å) and 4 Au (2 at 2.85 and 2 at 2.88 Å) [cuboctahedron]", "Au": "4 Au at 2.81 Å and 8 Pd (4 at 2.85 and 4 at 2.88 Å) [cuboctahedron]"}, "shortest_distances_of_other_pairs_Å": {"V–Au": 3.92, "V–V": 3.97}, "lowest_mixture_of_other_formulas": [{"formula": "VPd6Au5", "space_group": "Immm", "share_of_atoms": 0.5, "formation_energy_eV_per_atom": -0.175, "structure_is_by_analogy": true}, {"formula": "VPd6Au", "space_group": "P4/mmm", "share_of_atoms": 0.333, "formation_energy_eV_per_atom": -0.204, "structure_is_from": "Alexandria"}, {"formula": "VPd3", "space_group": "I4/mmm", "share_of_atoms": 0.167, "formation_energy_eV_per_atom": -0.278, "structure_is_from": "the Materials Project"}], "energy_above_that_mixture_meV_per_atom": 0}, "structure": {"cell": {"a": 3.97, "c": 15.606}, "sites": [["V", "2a", 0, 0, 0], ["Pd", "2b", 0, 0, 0.5], ["Pd", "8g", 0, 0.5, 0.1173], ["Au", "4e", 0, 0, 0.2513]], "relaxed_in": "r²SCAN", "before_relaxation": {"source": "a guess, made by putting other elements into another crystal's structure, and relaxing or resizing it with learned potentials", "space_group": "I4/mmm", "cell": {"a": 3.959, "c": 15.673}, "sites": [["V", "2a", 0, 0, 0], ["Pd", "2b", 0, 0, 0.5], ["Pd", "8g", 0, 0.5, 0.1166], ["Au", "4e", 0, 0, 0.253]]}}, "notes_on_the_results": {"notes": ["The relaxed crystal is itself among the listed phases, one built by analogy with a form of NbPd₅Au₂."]}, "run_times": {"relaxation_and_ground_state": ["The learned potential PET-OMat, first guess at the structure, which DFT may not use (8 atoms): 6 s on 4 vCPUs (Intel Xeon).", "r²SCAN single point, 8 runs: from 6 s (8 atoms, 243 k-points, light settings) to 37 s (8 atoms, 800 k-points, spin-polarised) on 4 vCPUs (AMD EPYC), summing to 2.5 min.", "r²SCAN single point, 3 runs (16 atoms, spin-polarised): from 17 s (200 k-points, light settings) to 36 s (420 k-points) on 16 vCPUs (AMD EPYC), summing to 82 s.", "r²SCAN relaxation, 2 runs (spin-polarised): 13 s (8 atoms, 400 k-points, 5 steps) and 50 s (16 atoms, 420 k-points, 4 steps) on 16 vCPUs (AMD EPYC).", "r²SCAN single point with band energies (16 atoms, 420 k-points, bands at 168 k-points, spin-polarised): 53 s on 16 vCPUs (AMD EPYC).", "r²SCAN single point with density of states (16 atoms, 72 k-points, 576-point k-mesh for the density of states, spin-polarised): 28 s on 16 vCPUs (AMD EPYC).", "r²SCAN+SOC single point with density of states (16 atoms, 72 k-points, 576-point k-mesh for the density of states): 1.8 min on 16 vCPUs (AMD EPYC).", "Together these used 1.7 vCPU-hours."]}}